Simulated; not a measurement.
{"formula": "LiSrC3O3N3", "space_group": "C2/c", "property": "phonon spectrum", "method": {"name": "harmonic phonons by finite displacements in r²SCAN", "program": "The DFT code for the forces and phonopy 4.13 for the interpolation, with our own scripts for the force constants and sums", "known_error": "In our tests of r²SCAN on insulators without moments, the highest optical frequency at Γ, without any longitudinal shift, was typically 1.3% from the measured one (91 crystals) and the entropy at 298 K 1.2% (62), with nine in ten within about 6 and 4%, but one soft polar mode was 30% too low."}, "notes": ["The force constants are from frozen waves at 6 distinct wavevectors, on a superlattice that is at least 13 Å across.", "The LO–TO splitting is from Born charges and ε∞ found by perturbation theory with r²SCAN.", "The optical frequencies at Γ are without the shift of the longitudinal modes.", "The sums over the modes are given whether or not the crystal survives to each temperature, and leave out anharmonicity and thermal expansion.", "An instability between the calculated wavevectors could be missed, as could a weak one to a uniform strain.", "The Debye temperature is that of a Debye spectrum with the same mean frequency, and can lie far from the usual one, which rests on the sound waves.", "The dispersion's lines are in the reciprocal axes of the conventional cell, and run from Γ up to the wave that doubles the primitive cell. A point with * is interpolated, which is least sure for the lowest branches, and can make a real mode imaginary. At ζ = 0 the longitudinal modes have their shift for that direction. Only the lowest and the highest modes are listed, and … stands for the rest.", "Wavevectors q are in the reciprocal axes of the conventional cell.", "The remaining notes are on the crystal's structure and ground state.", "The gap in r²SCAN is typically 20 to 30% too narrow, by our tests."], "values": {"has_imaginary_modes": false, "highest_frequency_cm-1": 1604, "optical_frequencies_at_gamma_cm-1": [53, 58, 58, 65, 90, 95, 96, 107, 108, 110, 125, 129, 135, 135, 138, 139, 149, 154, 166, 166, 168, 172, 176, 178, 184, 192, 196, 199, 205, 207, 210, 212, 229, 237, 239, 240, 265, 267, 270, 276, 276, 279, 282, 292, 302, 371, 371, 373, 375, 396, 398, 404, 428, 450, 453, 455, 457, 476, 477, 477, 481, 526, 528, 531, 532, 615, 616, 618, 620, 621, 623, 623, 623, 719, 720, 721, 722, 757, 757, 757, 758, 795, 799, 803, 805, 810, 814, 817, 819, 833, 852, 854, 858, 992, 992, 994, 994, 1139, 1139, 1140, 1140, 1148, 1148, 1150, 1150, 1257, 1258, 1258, 1258, 1419, 1423, 1427, 1442, 1452, 1454, 1456, 1459, 1468, 1477, 1478, 1489, 1493, 1500, 1500, 1503, 1567, 1569, 1574, 1580], "highest_longitudinal_frequency_at_gamma_cm-1": 1604, "frequencies_at_zone_boundary_cm-1": {"q = (0, 0, 1/2)": [30, 30, 36, 36, 62, 62, 72, 72, 93, 93, 104, 104, 129, 129, 130, 130, 138, 138, 151, 151, 163, 163, 171, 171, 178, 178, 186, 186, 192, 192, 197, 197, 208, 208, 224, 224, 239, 239, 251, 251, 268, 268, 279, 279, 285, 285, 298, 298, 371, 371, 374, 374, 397, 397, 428, 428, 454, 454, 457, 457, 476, 476, 480, 480, 529, 529, 531, 531, 616, 616, 619, 619, 622, 622, 623, 623, 720, 720, 722, 722, 757, 757, 758, 758, 799, 799, 801, 801, 815, 815, 817, 817, 849, 849, 856, 856, 992, 992, 994, 994, 1139, 1139, 1140, 1140, 1148, 1148, 1150, 1150, 1257, 1257, 1258, 1258, 1422, 1422, 1434, 1434, 1455, 1455, 1462, 1462, 1470, 1470, 1485, 1485, 1495, 1495, 1510, 1510, 1568, 1568, 1577, 1577], "q = (1/2, 1/2, 0)": [55, 73, 74, 84, 94, 95, 100, 100, 106, 107, 114, 123, 124, 127, 128, 135, 137, 139, 144, 148, 157, 158, 163, 174, 174, 184, 188, 189, 194, 195, 198, 199, 202, 209, 216, 224, 236, 238, 246, 246, 266, 271, 274, 278, 286, 289, 298, 304, 358, 366, 376, 384, 394, 397, 401, 413, 443, 449, 451, 457, 477, 482, 495, 496, 519, 529, 531, 533, 613, 613, 615, 615, 617, 617, 621, 621, 724, 727, 727, 730, 752, 752, 753, 756, 795, 800, 802, 805, 810, 815, 817, 819, 833, 849, 850, 858, 992, 992, 994, 994, 1141, 1142, 1143, 1143, 1150, 1152, 1152, 1155, 1258, 1259, 1259, 1259, 1427, 1430, 1433, 1435, 1448, 1456, 1458, 1471, 1475, 1486, 1490, 1503, 1504, 1523, 1531, 1553, 1568, 1580, 1592, 1596], "q = (1, 0, 0)": [62, 79, 81, 82, 97, 98, 101, 104, 104, 111, 115, 121, 122, 126, 128, 130, 131, 135, 140, 143, 148, 151, 154, 154, 158, 172, 174, 178, 179, 190, 199, 199, 200, 201, 211, 222, 234, 238, 246, 257, 269, 272, 276, 283, 291, 292, 306, 311, 364, 364, 373, 377, 391, 392, 396, 398, 455, 457, 473, 478, 494, 497, 502, 504, 515, 516, 517, 522, 613, 614, 616, 616, 617, 617, 619, 621, 725, 727, 728, 729, 755, 757, 757, 757, 796, 799, 803, 805, 810, 814, 817, 819, 833, 849, 851, 858, 992, 993, 993, 994, 1138, 1139, 1141, 1142, 1149, 1150, 1151, 1152, 1257, 1257, 1258, 1258, 1417, 1422, 1429, 1430, 1459, 1461, 1468, 1472, 1477, 1483, 1484, 1493, 1517, 1522, 1523, 1555, 1571, 1580, 1586, 1592], "q = (1/2, 1/2, 1/2)": [65, 76, 77, 85, 85, 94, 99, 103, 104, 112, 114, 117, 125, 126, 130, 133, 136, 140, 144, 149, 154, 160, 166, 172, 174, 182, 186, 190, 191, 193, 198, 202, 205, 209, 223, 227, 230, 234, 244, 252, 260, 270, 276, 280, 287, 292, 298, 301, 358, 366, 376, 384, 394, 398, 399, 413, 443, 449, 451, 457, 477, 482, 495, 496, 519, 529, 531, 532, 612, 612, 615, 615, 616, 617, 621, 621, 724, 726, 729, 729, 752, 752, 753, 756, 798, 799, 802, 802, 815, 815, 816, 816, 839, 840, 855, 856, 992, 993, 993, 994, 1141, 1142, 1142, 1143, 1150, 1150, 1152, 1155, 1258, 1259, 1259, 1259, 1425, 1430, 1437, 1438, 1444, 1455, 1463, 1467, 1478, 1483, 1490, 1500, 1501, 1518, 1552, 1554, 1569, 1577, 1588, 1591], "q = (1, 0, 1/2)": [72, 72, 88, 88, 97, 97, 99, 99, 111, 111, 116, 116, 122, 122, 126, 126, 134, 134, 139, 139, 152, 152, 156, 156, 164, 164, 171, 171, 188, 188, 198, 198, 203, 203, 216, 216, 240, 240, 247, 247, 268, 268, 285, 285, 290, 290, 308, 308, 364, 364, 375, 375, 393, 393, 395, 395, 456, 456, 476, 476, 495, 495, 503, 503, 516, 516, 519, 519, 613, 613, 616, 616, 617, 617, 620, 620, 726, 726, 728, 728, 756, 756, 757, 757, 799, 799, 802, 802, 815, 815, 816, 816, 840, 840, 856, 856, 992, 992, 994, 994, 1139, 1139, 1142, 1142, 1150, 1150, 1152, 1152, 1257, 1257, 1258, 1258, 1420, 1420, 1429, 1429, 1461, 1461, 1468, 1468, 1479, 1479, 1489, 1489, 1513, 1513, 1557, 1557, 1567, 1567, 1587, 1587]}, "dispersion_cm-1": {"(ζ, 0, 0)": {"ζ = 0": [0, 0, 0, 53, 58, 58, 65, 90, 95, 96, 108, 110, 110, 125, 129, 135, 136, "…", 1567, 1568, 1575, 1580, 1603], "ζ = 1/2*": [34, 56, 64, 75, 82, 89, 93, 94, 104, 108, 111, 114, 119, 123, 126, "…", 1564, 1566, 1580, 1584, 1596], "ζ = 1": [62, 79, 81, 82, 97, 98, 101, 104, 104, 111, 115, 121, 122, 126, 128, "…", 1555, 1571, 1580, 1586, 1592]}, "(0, ζ, 0)": {"ζ = 0": [0, 0, 0, 53, 58, 58, 65, 90, 95, 99, 107, 108, 110, 125, 129, 135, 135, "…", 1567, 1569, 1574, 1580, 1598], "ζ = 1/2*": [52, 79, 81, 88, 89, 90, 101, 102, 105, 107, 114, 117, 119, 126, 131, "…", 1562, 1571, 1576, 1580, 1596], "ζ = 1": [62, 79, 81, 82, 97, 98, 101, 104, 104, 111, 115, 121, 122, 126, 128, "…", 1555, 1571, 1580, 1586, 1592]}, "(0, 0, ζ)": {"ζ = 0": [0, 0, 0, 55, 58, 58, 65, 90, 95, 96, 108, 110, 120, 125, 129, 135, 138, "…", 1515, 1567, 1569, 1575, 1580], "ζ = 1/4*": [15, 18, 34, 45, 50, 65, 67, 89, 92, 94, 105, 106, 124, 126, 130, "…", 1513, 1567, 1569, 1575, 1579], "ζ = 1/2": [30, 30, 36, 36, 62, 62, 72, 72, 93, 93, 104, 104, 129, 129, 130, 130, 138, 138, 151, 151, 163, 163, 171, 171, 178, 178, 186, 186, 192, 192, "…", 1485, 1485, 1495, 1495, 1510, 1510, 1568, 1568, 1577, 1577]}}, "density_of_states": {"bin_width_cm-1": 100, "percent_of_modes": [6, 18, 12, 6, 7, 3, 6, 7, 8, 3, 0, 6, 3, 0, 9, 6, 0]}, "mean_frequency_cm-1": 653, "mean_frequency_by_element_cm-1": {"Li": 413, "Sr": 122, "C": 989, "O": 510, "N": 716}, "debye_temperature_of_the_mean_frequency_K": 1252, "widest_gap_cm-1": 158, "branch_groups": [{"branches": 48, "range_cm-1": [0, 311], "kinetic_energy_percent": {"O": 34, "N": 28, "Sr": 25, "C": 11}}, {"branches": 16, "range_cm-1": [358, 504], "kinetic_energy_percent": {"Li": 51, "O": 39}}, {"branches": 4, "range_cm-1": [514, 539], "kinetic_energy_percent": {"Li": 54, "O": 34}}, {"branches": 8, "range_cm-1": [612, 627], "kinetic_energy_percent": {"N": 44, "O": 31, "C": 23}}, {"branches": 4, "range_cm-1": [719, 732], "kinetic_energy_percent": {"O": 66, "C": 25}}, {"branches": 4, "range_cm-1": [751, 758], "kinetic_energy_percent": {"O": 41, "C": 35, "N": 23}}, {"branches": 8, "range_cm-1": [795, 820], "kinetic_energy_percent": {"C": 84}}, {"branches": 4, "range_cm-1": [833, 858], "kinetic_energy_percent": {"C": 65, "N": 31}}, {"branches": 4, "range_cm-1": [991, 995], "kinetic_energy_percent": {"N": 97}}, {"branches": 8, "range_cm-1": [1138, 1155], "kinetic_energy_percent": {"N": 65, "O": 25}}, {"branches": 4, "range_cm-1": [1257, 1259], "kinetic_energy_percent": {"N": 52, "C": 46}}, {"branches": 20, "range_cm-1": [1417, 1604], "kinetic_energy_percent": {"C": 69, "N": 18, "O": 13}}], "zero_point_energy_meV_per_atom": 121.4, "vibrational_free_energy_meV_per_atom": {"50 K": 121, "100 K": 120, "200 K": 113, "298 K": 101, "600 K": 38, "1000 K": -93}, "vibrational_entropy_J_per_K_mol_atoms": {"50 K": 1.0, "100 K": 3.8, "200 K": 9.4, "298 K": 14.2, "600 K": 25.8, "1000 K": 36.6}, "isochoric_heat_capacity_J_per_K_mol_atoms": {"50 K": 2.3, "100 K": 5.8, "200 K": 10.4, "298 K": 13.7, "600 K": 19.6, "1000 K": 22.5}, "isochoric_specific_heat_at_298_K_J_per_g_K": 0.681, "mean_on_site_force_constant_N_per_m": {"Li": 75, "Sr": 93, "C": 856, "O": 389, "N": 598}, "rms_displacement_along_one_axis_at_298_K_Å": {"Li": 0.116, "Sr": 0.095, "C": 0.088, "O": 0.107, "N": 0.097}, "rms_displacement_along_one_axis_at_0_K_Å": {"Li": 0.082, "Sr": 0.043, "C": 0.052, "O": 0.062, "N": 0.058}, "rms_displacement_by_axis_at_298_K_Å": {"Li": {"a": 0.119, "b": 0.108, "c": 0.117}, "Sr": {"a": 0.081, "b": 0.093, "c": 0.109}, "C": {"a": 0.082, "b": 0.081, "c": 0.101}, "O": {"a": 0.093, "b": 0.092, "c": 0.131}, "N": {"a": 0.085, "b": 0.082, "c": 0.122}}}, "structure": {"cell": {"a": 11.679, "b": 6.806, "c": 12.407, "beta": 102.87}, "sites": [["Li", "8f", 0.1471, 0.132, 0.0729], ["Sr", "8f", 0.1691, 0.1026, 0.3439], ["C", "8f", 0.0203, 0.2126, 0.6273], ["C", "8f", 0.0786, 0.4669, 0.1518], ["C", "8f", 0.1162, 0.4617, 0.9148], ["O", "8f", 0.042, 0.0277, 0.6392], ["O", "8f", 0.164, 0.3435, 0.1784], ["O", "8f", 0.2221, 0.4758, 0.4471], ["N", "8f", 0.0324, 0.4012, 0.381], ["N", "8f", 0.093, 0.2659, 0.915], ["N", "8f", 0.1082, 0.3414, 0.6582]], "relaxed_in": "r²SCAN", "starting_structure": "a measured one from the Crystallography Open Database"}, "ground_state": {"method": "r²SCAN", "program": "dft", "energy_above_hull_meV_per_atom": 0, "magnetic_order": "none"}, "notes_on_the_results": {"notes": ["The zone's boundary is listed only where a wave doubles the cell. The softest mode there has 40% of its kinetic energy on Sr, 22% on O, 19% on N and 16% on C, and moves the atoms mostly along b."]}, "run_times": {"this_property": ["r²SCAN single point, 298 runs: from 6 s (44 atoms, 24 k-points) to 43 s (88 atoms, 12 k-points) on 16 vCPUs, summing to 92 min.", "r²SCAN DFPT permittivity and Born charges with their ground state (44 atoms, 24 k-points, further k-points of its own for the field's response): 39 s on 16 vCPUs (Intel Xeon).", "phonopy, phonon spectrum and thermal properties from given force constants (44 atoms): 47 s on 4 vCPUs (Intel Xeon).", "phonopy, phonon density of states from given force constants (44 atoms): 11 s on 4 vCPUs (Intel Xeon).", "phonopy, phonon dispersion from given force constants (44 atoms): 3 s on 4 vCPUs (Intel Xeon).", "Together these used 25 vCPU-hours."]}}